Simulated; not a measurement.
{"formula": "Sn(OH)Cl3·3H2O", "space_group": "P2_1/c", "property": "Bader charges", "method": {"name": "r²SCAN+rVV10, with Bader's analysis of the density", "program": "our DFT code", "known_error": "In our tests on over 100 crystals, our DFT code's and VASP's mean charges of an element differed by 0.01 e in the median, and by about 0.3 e at most, in perchlorates, where our DFT code's match a calculation with all the electrons."}, "notes": ["Sites are numbered by element in the order of the structure's list, and are given only where an element's atoms differ by 0.05 e or more.", "A Bader charge is not an oxidation state: in a salt it's usually smaller, and in an alloy it also counts how the atoms share the space.", "Our own script averages the atoms' charges, and gives any maximum of the density on a bond between two like atoms of a non-metal or metalloid to those atoms.", "The values leave out spin–orbit coupling.", "The remaining notes are on the crystal's structure and ground state.", "In a crystal of molecules, the gap in r²SCAN+rVV10 was typically 35 to 45% narrower than by G₀W₀ in our tests."], "values": {"mean_charges_e": {"Sn": 2.39, "O": -1.25, "H": 0.64, "Cl": -0.61}, "charges_of_unlike_sites_e": {"O1": -1.3, "O2": -1.22, "O3": -1.28, "O4": -1.21, "H1": 0.66, "H2": 0.61, "H3": 0.64, "H4": 0.66, "H5": 0.61, "H6": 0.66, "H7": 0.62}, "mean_basin_volumes_Å3": {"Sn": 11.3, "O": 16.8, "H": 1.9, "Cl": 30.9}}, "structure": {"cell": {"a": 9.455, "b": 6.357, "c": 15.33, "beta": 126.52}, "sites": [["Sn", "4e", 0.1792, 0.039, 0.0038], ["O", "4e", 0.0493, 0.6816, 0.5323], ["O", "4e", 0.1923, 0.5158, 0.1821], ["O", "4e", 0.3104, 0.1554, 0.1655], ["O", "4e", 0.353, 0.63, 0.8078], ["H", "4e", 0.1041, 0.6984, 0.0836], ["H", "4e", 0.1047, 0.0228, 0.6933], ["H", "4e", 0.2747, 0.6086, 0.2434], ["H", "4e", 0.2677, 0.2082, 0.6747], ["H", "4e", 0.2744, 0.5903, 0.826], ["H", "4e", 0.3293, 0.0535, 0.221], ["H", "4e", 0.4705, 0.6294, 0.8766], ["Cl", "4e", 0.0362, 0.5979, 0.3223], ["Cl", "4e", 0.2564, 0.1293, 0.4675], ["Cl", "4e", 0.442, 0.6523, 0.5779]], "relaxed_in": "r²SCAN+rVV10", "starting_structure": "a measured one from the Crystallography Open Database"}, "ground_state": {"method": "r²SCAN+rVV10", "program": "our DFT code", "energy_above_hull_meV_per_atom": 4, "magnetic_order": "none"}, "run_times": {"this_property": ["Our DFT code, r²SCAN+rVV10 single point with Bader charges (60 atoms, 48 k-points): 40 s on 16 vCPUs (Intel Xeon)."]}}